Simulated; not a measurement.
{"formula": "La3Ge4Si2", "space_group": "C2/m", "property": "orbital make-up of the electronic states", "method": {"name": "r²SCAN, with Löwdin's projections of the states", "program": "our DFT code", "known_error": "In our tests on 61 crystals, our DFT code and VASP agreed within 0.05 eV on a centre and 1 point on a share nine times in ten, but another choice of orbitals often changes a share by 10 to 60% of itself, and typically moves a centre by 0.1 eV, or by 0.3 for an early metal's d and 0.7 for a metal's p."}, "notes": ["Our DFT code projects the states on free atoms' orbitals, made orthogonal by Löwdin's method, and our own script averages over energy, so counts and shares are approximate.", "A shell's centre is the mean energy of the middle 80% of its filled states, over all its element's atoms, and its marks are the means around their 10% and 90% points. Its count includes its share of the bonds, so a formally empty shell has one too.", "Energies are from the Fermi level, and states are counted down to −12 eV, or −17 for La 5d, Ge 4s, Ge 4p and Si 3p. A shell may have gaps between its marks, so its centre is a mean and needn't be a level. Weight in a distant band can pull a mark far out, and the centre too.", "Densities of states are of both spins, and are converged to about 5%, except beside narrow peaks and in dips. Those at the Fermi level are averaged over about 0.1 eV, so beside a steep edge they take in its tail.", "The rest of the states lies in shells that aren't named, such as most elements' outer s, or in no orbital, as between the atoms. Most metals' empty p shells aren't projected on, so their neighbours' counts and shares take in part of that weight.", "The d shell of La is wide enough to take in part of the neighbours' states, so its weight in the filled states and at the Fermi level can be too high.", "The f shell of La is empty in the free atom, so its count is mixed in from other states, and its weight in the filled states and at the Fermi level depends much on the projection."], "values": {"filled_shells": {"La 5d": {"electrons_per_atom": 2.2, "centre_eV": -2.56, "lower_mark_eV": -8.5, "upper_mark_eV": -0.5}, "La 4f": {"electrons_per_atom": 0.2, "centre_eV": -1.35, "lower_mark_eV": -5.4, "upper_mark_eV": -0.1}, "Ge 4s": {"electrons_per_atom": 1.3, "centre_eV": -8.88, "lower_mark_eV": -11.1, "upper_mark_eV": -2.5}, "Ge 4p": {"electrons_per_atom": 2.7, "centre_eV": -3.48, "lower_mark_eV": -7.8, "upper_mark_eV": -1.0}, "Si 3p": {"electrons_per_atom": 2.7, "centre_eV": -3.57, "lower_mark_eV": -8.4, "upper_mark_eV": -0.9}}, "states_at_the_fermi_level_per_eV_per_atom": 0.61, "mean_states_per_eV_per_atom_in_ranges_from_the_fermi_level": {"−1.5 to 0 eV": 0.45, "−0.3 to 0 eV": 0.61, "0 to 0.3 eV": 0.54, "0 to 1.5 eV": 0.58}, "shares_at_the_fermi_level_percent": {"La 5d": 28, "Ge 4p": 27, "Si 3p": 13, "La 4f": 11, "Ge 4s": 10, "the rest": 11}, "states_at_the_fermi_level_per_eV_per_atom_of_its_element": {"La 5d": 0.5, "La 4f": 0.19, "Ge 4s": 0.14, "Ge 4p": 0.37, "Si 3p": 0.36}}, "structure": {"cell": {"a": 11.473, "b": 4.342, "c": 8.531, "beta": 98.88}, "sites": [["La", "2a", 0, 0, 0], ["La", "4i", 0.3357, 0, 0.3358], ["Ge", "4i", 0.0702, 0, 0.3949], ["Ge", "4i", 0.2644, 0, 0.9243], ["Si", "4i", 0.4027, 0, 0.7339]], "relaxed_in": "r²SCAN", "starting_structure": "a calculated one from the Alexandria database"}, "ground_state": {"method": "r²SCAN", "program": "our DFT code", "energy_above_hull_meV_per_atom": 69, "magnetic_order": "none"}, "notes_on_the_results": {"notes": ["Within 1.5 eV of the Fermi level the density of states, per eV and atom and averaged over about 0.1 eV, is highest (0.79) at the upper end of that range. Within 1.5 eV of the Fermi level it is lowest (0.25) at −0.65 eV."]}, "run_times": {"this_property": ["Our DFT code, r²SCAN single point with density of states (9 atoms, 405 k-points, 2,048-point k-mesh for the density of states): 34 s on 16 vCPUs (AMD EPYC)."]}}